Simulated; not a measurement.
{"material": "Zn₀.₉₃₇₅Cd₀.₀₆₂₅Se/GaAs on GaAs(110)", "family": "junctions between semiconductors of different families", "design": {"substrate": "GaAs", "face": "110", "first": "Zn0.9375Cd0.0625Se", "second": "GaAs"}, "method": "VASP, version 6.6.1. Each layer is strained to the substrate's lattice and relaxed in r²SCAN+rVV10, an alloy as one quasirandom cell of 32 atoms. Its band edges are HSE06's, plus the shift that spin–orbit coupling gives the valence edge at Γ in r²SCAN. An alloy's conduction edge is the centre of its lowest valley, by our own unfolding of the cell's states. A cubic alloy's valence edge comes from the centre of its cell's three top levels, which our own code splits again by the standard three-band formula, with the parent crystals' calculated splitting under that strain and the cell's own strength of spin–orbit coupling. A superlattice of the two, of 24 to 128 atoms and relaxed in r²SCAN, lines them up by the electrostatic potential at its inner atoms. Our own optimiser moves the atoms, and a step whose electrons don't converge is discarded and repeated with another algorithm.", "check_against_measurements": {"summary": "Against 14 measured junctions between families, the barrier for holes missed by 0.38 eV on average and by up to 0.75. Ten have germanium or its tin alloy as one side, six of them from one laboratory, and all ten steps came out too large in size. Only two join a III–V to a II–VI, and both came out about 0.2 eV too small. The other two, with silicon and copper chloride, came out 0.6 eV too small, and silicon-rich layers were left out of these rules after that was seen. Ten were measured on (001), where the offset depends on the interface's make-up, and all were calculated on (110). Barriers for electrons missed by 0.34 on average, their changes were no better than predicting none, and the gaps weren't scored.", "properties": {"barrier for holes": {"bar": "missed, with values 0.38 eV off on average against a bar of 0.34, though its error in a change is 0.17 where predicting no change has 0.49", "least_change_taken_as_resolved": "0.65 eV"}}, "failed": {"barrier for electrons": "an error in a change of 0.34 eV, against a bar of 0.17 and 0.33 for predicting no change"}}, "no_result": "The superlattice's relaxation did not settle.", "run_times": ["r²SCAN+rVV10 relaxation of a strained layer in VASP, 2 runs (4 to 32 atoms): 31 to 1,142 s each on 16 vCPUs (AMD EPYC).", "r²SCAN and HSE06 levels of a strained layer in VASP, 2 runs (4 to 32 atoms): 118 to 2,132 s each on 16 vCPUs (AMD EPYC).", "r²SCAN levels of a strained layer, without and with spin–orbit coupling, in VASP, 2 runs (4 to 32 atoms): 30 to 660 s each on 16 vCPUs (AMD EPYC, Intel Xeon).", "r²SCAN relaxation of the superlattice in VASP (128 atoms): 6,386 s on 60 vCPUs (AMD EPYC)."]}